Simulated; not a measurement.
{"step": "AlH(hfac)* → AlH* + hfac*", "abbreviations": {"hfac": "hexafluoroacetylacetonate, C5HO2F6"}, "face": "Ru(0001)", "about": "Part of a network of reactions for the thermal atomic layer deposition of Ru on itself. The slab was cut from the crystal at rev-vdW-DF2's lattice (a = 2.711, c = 4.276 Å), and is 6.4 Å thick, with its lowest 50% of atoms held. In rev-vdW-DF2's tests of this slab with Cl, CO and an adatom, a finer k-mesh than the energies' moved an energy of adsorption by up to 0.01 eV (0.5%), a wider cell (where the site was the same) by 0.01 eV (0.6%), and more held layers by 0.07 eV (3.3%), where the percentages are of those energies' mean size.", "method": "Plane-wave PAW DFT in our DFT code. rev-vdW-DF2 made the structures and vibrations, from starts that learned potentials proposed, and r²SCAN+rVV10, optB88-vdW and RPBE are single points on those structures. optB88-vdW is close kin to rev-vdW-DF2, so their agreement shows little, and RPBE has no dispersion, so it binds large fragments too weakly. A star marks what is adsorbed. Each fragment is alone in its cell on a clean face, where a film that grows is crowded and rough. Energies are electronic, with no zero-point energy unless they say so. The slab is Ru100, with its lowest 50 atoms held, in a cell of 1.59 nm² by 25 Å, with a dipole correction. Its k-mesh is 2×2 shifted for structures and 3×3 shifted for energies, which are extrapolated from a Gaussian smearing of 0.2 eV. Each energy had a search for lower electronic states. rev-vdW-DF2's also tested for a magnet, and the other methods have spin only where it found one. Wavenumbers are with the slab held still, so by the reduced mass the stretch of a bond to one of its atoms is too low, by up to about half where that atom is much the lighter. Reactants and products are each at their lowest found, and apart, from runs that aren't among those timed here. Atoms count as bonded within 1.22 times the sum of their covalent radii plus 0.1 Å, and hollows of different stacking aren't told apart.", "search": "The learned potential PET-MAD began 32 scans, and refined the lowest, which it also tried at 24 other places. Another learned potential climbed from 32 copies of the lowest tops. DFT tried 2 of the lowest paths, and a lower one may exist. Moves between sites and conformers are taken to be faster than the step. One calculator jumped between all these structures, which is the likely cause of any warning on its trajectory's energy.", "known_errors": ["Against 15 barriers of small molecules on Ru, Rh, Ir and NiAl, derived from measurements (three are those of functionals that match molecular beams, one of them RPBE), the mean absolute error was 0.41 eV (46% of the mean size) in rev-vdW-DF2, 0.50 (55%) in r²SCAN+rVV10, 0.35 (39%) in optB88-vdW and 0.16 (18%) in RPBE. On average rev-vdW-DF2 put the 7 from the gas 0.56 eV (77%) too low, the 5 splittings on the surface 0.29 eV (31%) too low and the 3 recombinations 0.28 eV (22%) too high. In rev-vdW-DF2, 29 differences between them of over 0.2 eV (0.87 on average) were 58% off, and 86% had the right sign. So rev-vdW-DF2 missed our pass mark (0.2 eV and 25%, with differences under 50% off and 85% right in sign). RPBE met it. Trends between faces are barely tested. No measured case had a halogen, a precursor or a large ligand, or was on Mo or a silicide.", "In all 26 whole reactions that were checked against tabulated enthalpies (of metal halides, carbonyls and RuO₄), all four methods put the way from the gaseous precursor to the film too far uphill, by a mean 1.6 to 1.9 eV a molecule (47% to 57% of the mean size). Their spread doesn't show this error, and how it's shared among the steps is unknown.", "A random 162 steps were searched again on PET-MAD alone, about three times as hard and from another seed. In rev-vdW-DF2 its top was over 0.1 eV lower (about 14% of a typical barrier) in 24, and that much higher in 11. Only 10 of the lower ones were converged saddles that lead to the products, and those were at most 0.5 eV lower.", "As a test of the program alone, VASP made r²SCAN+rVV10 single points on the same structures for 1099 steps of smaller fragments without spin. Its barriers differed from our DFT code's by a mean 0.004 eV (0.6% of their mean size), and by at most 0.03."], "outcome": "The top is a saddle that was converged on DFT's forces, with a negative curvature along its mode. DFT relaxations from its two sides gave the structures before and after it. Those could stop at 0.05 eV/Å, so either may be a shelf and no true minimum.", "top_above_the_reactants_eV": {"rev-vdW-DF2": 1.24, "r²SCAN+rVV10": 1.45, "optB88-vdW": 1.26, "RPBE": 1.21, "range": "0.24 eV, 19% of their mean size (0.21 eV without RPBE)"}, "reaction_energy_eV": {"rev-vdW-DF2": 1.0, "r²SCAN+rVV10": 1.13, "optB88-vdW": 1.1, "RPBE": 1.05, "range": "0.13 eV, 12% of their mean size (0.13 eV without RPBE)", "signs": "agree"}, "rates": {"about": "By transition-state theory, at kT/h over the highest in free energy of the top and the two sides, with no tunnelling, diffusion or count of equivalent paths. Where two fragments meet, a constant is per site, and is to be multiplied by both coverages. The adsorbate's atoms vibrate harmonically on a rigid slab, with imaginary modes and those under 50 cm⁻¹ raised to that, which understates the entropy of what is loosely bound.", "°C": [200, 300, 400], "forward": {"rev-vdW-DF2_zero_point_change_to_the_top_eV": -0.03, "rev-vdW-DF2_prefactor_over_the_top_at_300_°C_per_s": "1.3e+13", "log10_rate_constant_per_s": {"rev-vdW-DF2": [0.2, 2.5, 4.1], "r²SCAN+rVV10": [-2.0, 0.7, 2.6], "optB88-vdW": [-0.1, 2.3, 4.0], "RPBE": [0.5, 2.8, 4.4], "range": [2.5, 2.1, 1.8], "range_without_RPBE": [2.2, 1.8, 1.5]}}, "backward": {"rev-vdW-DF2_zero_point_change_to_the_top_eV": -0.01, "rev-vdW-DF2_prefactor_over_the_top_at_300_°C_per_s": "5.5e+12", "log10_rate_constant_per_s": {"rev-vdW-DF2": [10.3, 10.8, 11.1], "r²SCAN+rVV10": [9.4, 10.0, 10.4], "optB88-vdW": [11.0, 11.4, 11.6], "RPBE": [11.1, 11.4, 11.7], "range": [1.7, 1.4, 1.3], "range_without_RPBE": [1.6, 1.4, 1.2]}}}, "in_rev-vdW-DF2": {"apart": {"AlH(hfac)*": "Al to 3 Ru; H to 1 Ru; C to 1 Ru (×3); O to 1 Ru", "AlH*": "Al to 3 Ru; H to 1 Ru", "hfac*": "O to 2 Ru (×2); C to 1 Ru (×2); C to 2 Ru"}, "along_the_path": {"before": {"eV_against_the_top_on_the_structures_mesh": -1.08, "parting_Al1–O3_Å": 1.84, "bonded": "Al to 3 Ru; O to 1 Ru (×2); C to 1 Ru (×3)"}, "top": {"eV_against_the_top_on_the_structures_mesh": 0.0, "parting_Al1–O3_Å": 2.92, "bonded": "Al to 4 Ru; O to 2 Ru (×2); C to 1 Ru (×2); C to 2 Ru"}, "after": {"eV_against_the_top_on_the_structures_mesh": -0.07, "parting_Al1–O3_Å": 3.7, "bonded": "Al to 3 Ru; O to 2 Ru (×2); C to 1 Ru (×2); C to 2 Ru"}}, "at_the_top": {"bonds_to_the_slab_Å": {"Al1–Ru(s)": [2.48, 2.5, 3.07, 3.08], "O3–Ru(s)": [2.16, 2.2], "C4–Ru(s)": [2.13], "C5–Ru(s)": [2.46, 2.49], "C7–Ru(s)": [2.13], "O8–Ru(s)": [2.15, 2.17]}, "own_bonds_Å": {"Al1–H2": 1.59, "O3–C4": 1.39, "C4–C5": 1.46, "C5–C7": 1.46, "C7–O8": 1.39, "C7–C9": 1.53, "C9–F10": 1.35, "C9–F11": 1.35, "C9–F12": 1.37, "C4–C13": 1.53, "C13–F14": 1.37, "C13–F15": 1.35, "C13–F16": 1.35}, "bader_charge_e": -0.38, "bader_charges_e": {"Al1": 1.73, "O3": -0.99, "C4": 0.42, "C5": -0.12, "C7": 0.43, "O8": -0.96, "C9": 1.73, "F10": -0.61, "F11": -0.64, "F12": -0.64, "C13": 1.73, "F14": -0.64, "F15": -0.61, "F16": -0.64}, "work_function_eV": {"clean": 5.29, "with_it": 5.43}, "d_band_centre_of_the_bonded_atoms_when_clean_eV": -1.46, "largest_move_of_a_slab_atom_Å": 0.15, "wavenumbers_cm-1": "58i 47 52 58 59 63 88 131 148 165 198 230 231 277 307 325 349 350 366 379 387 407 444 451 490 513 545 557 608 646 683 738 756 774 874 959 970 1046 1051 1085 1089 1155 1162 1210 1219 1380 1874 3084", "structure_Å": "Al1 0.00 0.00 2.04; H2 0.07 -0.07 3.62; O3 1.59 -2.43 1.78; C4 2.73 -3.21 2.01; C5 2.59 -4.66 2.10; H6 3.42 -5.15 2.62; C7 1.38 -5.46 2.00; O8 0.16 -4.86 1.74; C9 1.26 -6.56 3.06; F10 0.83 -6.04 4.23; F11 2.45 -7.17 3.29; F12 0.37 -7.53 2.71; C13 3.63 -2.59 3.07; F14 4.03 -1.32 2.74; F15 2.99 -2.48 4.25; F16 4.75 -3.32 3.27; Ru(s) 2.01 -1.20 0.06; Ru(s) 0.71 1.22 0.00; Ru(s) -0.75 -1.20 -0.02; Ru(s) -2.02 1.16 0.02; Ru(s) 0.62 -3.49 0.12; Ru(s) 3.46 -3.55 0.04; Ru(s) 2.10 -5.93 0.05; Ru(s) -0.68 -5.86 0.03"}}, "notes": ["Whatever has over nine atoms other than H is in a wider cell than the rest. Each energy is taken against its own cell's clean slab."], "run_times": ["a search for a fragment's poses with the learned potential PET-MAD (116 atoms): 1,161 s on 16 vCPUs (AMD EPYC).", "a search for a step's saddles with the learned potential PET-MAD (116 atoms): 2,383 s on 16 vCPUs (AMD EPYC).", "rev-vdW-DF2 search for a saddle and its ends in our DFT code, with the learned potential PET-MAD choosing the steps (116 atoms): 1,364 s on 16 vCPUs (AMD EPYC).", "rev-vdW-DF2 relaxation of a slab in our DFT code (100 atoms): 82 s on 16 vCPUs (AMD EPYC).", "rev-vdW-DF2 single point on a slab in our DFT code, with a search for lower electronic states, 3 runs (100 to 116 atoms): 47 to 914 s each on 16 vCPUs (AMD EPYC).", "r²SCAN+rVV10 single point on a slab in our DFT code, with a search for lower electronic states, 2 runs (100 to 116 atoms): 266 to 416 s each on 16 vCPUs (AMD EPYC).", "optB88-vdW single point on a slab in our DFT code, with a search for lower electronic states, 2 runs (100 to 116 atoms): 78 to 144 s each on 16 vCPUs (AMD EPYC).", "RPBE single point on a slab in our DFT code, with a search for lower electronic states, 2 runs (100 to 116 atoms): 54 to 118 s each on 16 vCPUs (AMD EPYC).", "searches for saddles and their ends with a learned potential, and not DFT (116 atoms): 24 s on one shared H100.", "rev-vdW-DF2 force constants of an adsorbate by finite differences in our DFT code, 3 runs (116 atoms): 1,163 to 1,726 s each on 16 vCPUs (AMD EPYC, Intel Xeon)."]}